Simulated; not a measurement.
{"formula": "TaVCrRu", "space_group": "F-43m", "property": "orbital make-up of the electronic states", "method": {"name": "r²SCAN, with Löwdin's projections of the states", "program": "our DFT code", "known_error": "In our tests on 61 crystals, our DFT code and VASP agreed within 0.05 eV on a centre and 1 point on a share nine times in ten, but another choice of orbitals often changes a share by 10 to 60% of itself, and typically moves a centre by 0.1 eV, or by 0.3 for an early metal's d and 0.7 for a metal's p."}, "notes": ["Our DFT code projects the states on free atoms' orbitals, made orthogonal by Löwdin's method, and our own script averages over energy, so counts and shares are approximate.", "A shell's centre is the mean energy of the middle 80% of its filled states, over all its element's atoms, and its marks are the means around their 10% and 90% points. Its count includes its share of the bonds, so a formally empty shell has one too.", "Energies are from the Fermi level, and states are counted down to −12 eV, or −17 for Ta 5d, V 3d and Cr 3d. A shell may have gaps between its marks, so its centre is a mean and needn't be a level. Weight in a distant band can pull a mark far out, and the centre too.", "Densities of states are of both spins, and are converged to about 5%, except beside narrow peaks and in dips. Those at the Fermi level are averaged over about 0.1 eV, so beside a steep edge they take in its tail.", "The rest of the states lies in shells that aren't named, such as most elements' outer s, or in no orbital, as between the atoms. Most metals' empty p shells aren't projected on, so their neighbours' counts and shares take in part of that weight.", "These states are calculated without spin–orbit coupling, which would split Ta 5d.", "The remaining notes are on the crystal's structure and ground state.", "r²SCAN puts the magnetic metals Cr, Fe and Co too low in energy beside many of their compounds, so one that has been made can seem unstable, most of all where that element is among its competing phases."], "structure": {"cell": {"a": 6.075}, "sites": [["Ta", "4a", 0, 0, 0], ["V", "4b", 0.5, 0.5, 0.5], ["Cr", "4c", 0.25, 0.25, 0.25], ["Ru", "4d", 0.75, 0.75, 0.75]], "relaxed_in": "r²SCAN", "starting_structure": "a calculated one from the Alexandria database"}, "values": {"filled_shells": {"Ta 5d": {"electrons_per_atom": 3.9, "centre_eV": -3.11, "lower_mark_eV": -5.0, "upper_mark_eV": -1.3}, "V 3d": {"electrons_per_atom": 3.8, "centre_eV": -2.34, "lower_mark_eV": -4.5, "upper_mark_eV": -1.0}, "Cr 3d": {"electrons_per_atom": 5.3, "centre_eV": -1.77, "lower_mark_eV": -4.2, "upper_mark_eV": -0.7}, "Ru 4d": {"electrons_per_atom": 7.2, "centre_eV": -3.67, "lower_mark_eV": -5.0, "upper_mark_eV": -1.7}}, "states_at_the_fermi_level_per_eV_per_atom": 0.32, "mean_states_per_eV_per_atom_in_ranges_from_the_fermi_level": {"−1.5 to 0 eV": 0.92, "−0.3 to 0 eV": 0.15, "0 to 0.3 eV": 0.51, "0 to 1.5 eV": 1.4}, "shares_at_the_fermi_level_percent": {"Cr 3d": 31, "V 3d": 21, "Ta 5d": 15, "Ru 4d": 11, "the rest": 22}, "states_at_the_fermi_level_per_eV_per_atom_of_its_element": {"Ta 5d": 0.2, "V 3d": 0.27, "Cr 3d": 0.4, "Ru 4d": 0.14}}, "ground_state": {"method": "r²SCAN", "program": "our DFT code", "energy_above_hull_meV_per_atom": 82, "magnetic_order": "none"}, "notes_on_the_results": {"notes": ["Within 1.5 eV of the Fermi level the density of states, per eV and atom and averaged over about 0.1 eV, is highest (2.78) at +0.90 eV. It stays above half of that from +0.68 to +1.23 eV. Within 1.5 eV of the Fermi level it is lowest (0.12) at −0.20 eV."]}, "run_times": {"this_property": ["Our DFT code, r²SCAN single point with density of states (4 atoms, 10×10×10 k-mesh, 19×19×19 k-mesh for the density of states): 27 s on 4 vCPUs (Intel Xeon)."]}}